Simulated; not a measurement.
{"formula": "SrAsS3", "space_group": "P2_1/c", "property": "relaxed structure and formation energy", "method": {"name": "r²SCAN+rVV10", "program": "dft", "known_error": "On compounds with a large volume per atom in our tests, it missed measured formation enthalpies by 0.06 eV per atom and volumes by 1.7% on average. Its competing phases and elements may have used any of our builds. Put on one zero, their energies agreed within 0.13 meV per atom in nine of ten, but about one magnetic run in fifty ended in another state."}, "notes": ["A learned potential took the relaxation's first steps, and DFT finished it. No distortion of lower symmetry was looked for, except any that an order of spins or orbitals brings, so the crystal may be unstable against one.", "The hull is built from a list of measured and predicted phases of these elements, in the same method. Most of those were relaxed by a learned potential and then loosely by DFT, which in a few left the potential's cell as it was.", "A label such as S1 counts that element's sites, in the structure's order.", "The formation energy is relative to fcc Sr (ferromagnetic in r²SCAN+rVV10, unlike the real metal; the moments lower that metal by about 8 meV per Sr atom), grey As and orthorhombic S₈.", "Our list of phases has no other structure of this formula, so none was compared.", "The gap in r²SCAN+rVV10 is typically 20 to 30% too narrow, by our tests."], "structure": {"cell": {"a": 6.844, "b": 7.701, "c": 11.459, "beta": 124.43}, "sites": [["Sr", "4e", 0.2102, 0.1172, 0.2512], ["As", "4e", 0.1433, 0.613, 0.0718], ["S", "4e", 0.0883, 0.1897, 0.9371], ["S", "4e", 0.2886, 0.6976, 0.9565], ["S", "4e", 0.3896, 0.0047, 0.7731]], "relaxed_in": "r²SCAN+rVV10", "before_relaxation": {"source": "a calculated one from the Open Quantum Materials Database", "space_group": "P2_1/c", "cell": {"a": 6.987, "b": 7.776, "c": 11.583, "beta": 124.6}, "sites": [["Sr", "4e", 0.2149, 0.1193, 0.2522], ["As", "4e", 0.1445, 0.6127, 0.0726], ["S", "4e", 0.0822, 0.1894, 0.9335], ["S", "4e", 0.2842, 0.6975, 0.9555], ["S", "4e", 0.3938, 0.0056, 0.7735]]}}, "values": {"formation_energy_eV_per_atom": -1.115, "energy_above_hull_meV_per_atom": 0, "cohesive_energy_eV_per_atom": 3.96, "band_gap_eV": 2.49, "gap_is_direct": false, "least_direct_gap_eV": 2.62, "density_g_per_cm3": 3.45, "volume_Å3_per_atom": 24.91, "magnetic_order": "none", "dimensions_of_bonding": 3, "is_polar": false, "nearest_neighbours_Å": {"As–S": 2.14, "Sr–S": 3.05}, "neighbours": {"Sr": "8 S at 3.05 to 3.25 Å", "As": "3 S (1 at 2.14, 1 at 2.15 and 1 at 2.16 Å) and 1 As at 2.44 Å", "S1": "1 As at 2.16 Å and 3 Sr (1 at 3.07, 1 at 3.08 and 1 at 3.25 Å)", "S2": "1 As at 2.15 Å and 3 Sr (1 at 3.19, 1 at 3.21 and 1 at 3.22 Å)", "S3": "1 As at 2.14 Å and 2 Sr at 3.05 and 3.11 Å"}, "lowest_mixture_of_other_formulas": [{"formula": "Sr2As2S5", "space_group": "Pca2_1", "share_of_atoms": 0.9, "formation_energy_eV_per_atom": -1.235, "structure_is_by_analogy": true}, {"formula": "S", "share_of_atoms": 0.1}], "energy_above_that_mixture_meV_per_atom": -4}, "notes_on_the_results": {"notes": ["Through its 8 S, Sr shares edges with 4 Sr and 2 As, and corners with 6 Sr and 4 As. Through its 3 S, As shares edges with 2 Sr, and corners with 4 Sr.", "The relaxed crystal is itself among the listed phases, one built by analogy with a form of SrPS₃.", "No moments survive from a start with parallel spins.", "The band gap is indirect, from a point near k = (0.42, 0, −0.38) to the zone-boundary point k = (0.5, 0, 0). The least direct gap lies at the zone-boundary point k = (0.5, 0, 0). Here k is in the reciprocal axes of the conventional cell."]}, "run_times": {"relaxation_and_ground_state": ["The learned potential PET-MAD, first guess at the structure, which DFT may not use (20 atoms): 11 s on 4 vCPUs (AMD EPYC).", "r²SCAN+rVV10 single point, 2 runs (20 atoms): 8 s (24 k-points, spin-polarised) and 11 s (80 k-points) on 16 vCPUs (AMD EPYC).", "r²SCAN+rVV10 relaxation (20 atoms, 24 k-points, 7 steps): 12 s on 16 vCPUs (AMD EPYC).", "r²SCAN+rVV10 single point with band energies, 3 runs (20 atoms, 24 k-points): from 10 s (bands at 20 k-points) to 14 s (bands at 62 k-points) on 16 vCPUs (AMD EPYC), summing to 36 s.", "Together these used 19 vCPU-minutes."]}}